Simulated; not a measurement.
{"formula": "BaNiPuS4", "space_group": "P-1", "property": "relaxed structure and formation energy", "method": {"name": "r²SCAN", "program": "dft", "known_error": "On compounds of Pa to Cm in our tests, with or without rVV10, it missed over 50 measured formation enthalpies by 0.07 to 0.08 eV per atom and 147 volumes by 2.2% on average."}, "notes": ["A learned potential took the relaxation's first steps, and DFT finished it. No distortion of lower symmetry was looked for, except any that an order of spins or orbitals brings, so the crystal may be unstable against one.", "The values with spin–orbit coupling rest on a further run, with no atom moved and the spins started along c. All the others leave it out. With Pa to Cm we haven't tested the coupling's effect on the formation energy against measurement, and it can differ much between functionals and between programs.", "The hull is built from a list of measured and predicted phases of these elements, in the same method. Most of those were relaxed by a learned potential and then loosely by DFT, which in a few left the potential's cell as it was.", "In our tests the cohesive energies of 22 transition metals missed by 0.4 eV per atom on average, and a compound carries its elements' errors in proportion.", "In our tests the cohesive energies of Th to Cm missed by up to 1 eV per atom.", "The density takes Pu's mass number as 244.", "A label such as S1 counts that element's sites, in the structure's order.", "Our list of phases has no other structure of this formula, so none was compared.", "A partly filled 5f shell has several states in r²SCAN, and a calculation can end in one that is up to 0.1 eV per atom above the lowest, with another gap and another ranking of the magnetic orders. An order of the 5f electrons can distort a crystal far more here than it really does: in our tests it strained a cubic one by 3.5%.", "The moments on plutonium are the spins alone, without the orbital moment, which opposes the spin and is usually as large or larger. The real moments on plutonium, and their order, may be quite different, or they may vanish. With five 5f electrons plutonium's real moment is about 1 μB at most, and with six it is zero, so a larger spin here doesn't mean a larger real moment.", "Plutonium has no stable isotope, so this crystal is radioactive.", "r²SCAN can choose the wrong magnetic order, or give one to a crystal that really has none."], "caution": "Some of these results are doubtful; see the notes after them.", "values": {"formation_energy_eV_per_atom": -1.594, "energy_above_hull_meV_per_atom": 62, "cohesive_energy_eV_per_atom": 4.7, "band_gap_eV": 0.32, "gap_is_direct": false, "least_direct_gap_eV": 0.34, "density_g_per_cm3": 5.71, "volume_Å3_per_atom": 23.61, "magnetic_order": "antiferromagnetic", "kind_of_order_is_decided_in_this_method": true, "net_moment_μB_per_formula_unit": 0.0, "formation_energy_with_spin_orbit_eV_per_atom": -1.601, "band_gap_with_spin_orbit_eV": 0.38, "dimensions_of_bonding": 3, "is_polar": false, "nearest_neighbours_Å": {"Ni–S": 2.19, "Pu–S": 2.72, "Ba–S": 3.04}, "neighbours": {"Ba": "8 S at 3.04 to 3.42 Å", "Ni": "4 S at 2.19 to 2.23 Å [NiS₄, with angles of 94, 105, 111 and 122°]", "Pu": "7 S at 2.72 to 2.91 Å", "S1 and S4": "1 Ni at 2.19 to 2.23 Å, 2 Pu at 2.79 to 2.89 Å and 2 Ba at 3.28 to 3.35 Å", "S2": "1 Ni at 2.21 Å, 1 Pu at 2.72 Å and 3 Ba (1 at 3.13, 1 at 3.31 and 1 at 3.42 Å)", "S3": "1 Ni at 2.20 Å, 2 Pu at 2.74 and 2.91 Å and 1 Ba at 3.04 Å"}, "shortest_distances_of_other_pairs_Å": {"Ni–Pu": 3.28, "Ba–Ni": 3.76}, "lowest_mixture_of_other_formulas": [{"formula": "Ni3S4", "space_group": "Fd-3m", "share_of_atoms": 0.333, "formation_energy_eV_per_atom": -0.484, "structure_is_from": "the Materials Project"}, {"formula": "BaPu2S4", "space_group": "Pnma", "share_of_atoms": 0.333, "formation_energy_eV_per_atom": -2.272, "structure_is_by_analogy": true}, {"formula": "Ba4PuS6", "space_group": "R-3c", "share_of_atoms": 0.175, "formation_energy_eV_per_atom": -2.296, "structure_is_by_analogy": true}, {"formula": "BaPuS3", "space_group": "Pnma", "share_of_atoms": 0.159, "formation_energy_eV_per_atom": -2.118, "structure_is_by_analogy": true}], "energy_above_that_mixture_meV_per_atom": 62}, "structure": {"cell": {"a": 6.336, "b": 6.504, "c": 8.485, "alpha": 71.5, "beta": 89.16, "gamma": 85.39}, "sites": [["Ba", "2i", 0.25, 0.244, 0.0646], ["Ni", "2i", 0.2369, 0.7343, 0.6805], ["Pu", "2i", 0.2948, 0.2573, 0.5608], ["S", "2i", 0.0005, 0.5003, 0.2978], ["S", "2i", 0.2464, 0.9313, 0.8498], ["S", "2i", 0.2721, 0.935, 0.4199], ["S", "2i", 0.4891, 0.517, 0.2713]], "relaxed_in": "r²SCAN", "before_relaxation": {"source": "a calculated one from the Alexandria database", "left_out_as_compressed": true, "compared_with": "the relaxed cell, which is over 3% larger"}}, "notes_on_the_results": {"notes": ["The crystal's relaxation began in space group P2_1/m with 14 atoms in the primitive cell, and didn't keep that symmetry.", "Through its 8 S, Ba shares faces with 2 Pu, edges with 4 Ba, 3 Ni and 1 Pu, and corners with 2 Ba, 2 Ni and 5 Pu. Through its 4 S, Ni shares edges with 3 Ba and 3 Pu, and corners with 2 Ba and 1 Pu. Through its 7 S, Pu shares faces with 2 Ba, edges with 1 Ba, 3 Ni and 3 Pu, and corners with 5 Ba and 1 Ni.", "The formation energy is relative to bcc Ba, ferromagnetic fcc Ni, distorted δ-Pu (not its usual form, antiferromagnetic in r²SCAN, unlike the real metal) and orthorhombic S₈.", "Its gap is called direct or indirect in the zone of the magnetic cell, which is twice as large as the crystal's primitive cell and folds its bands. r²SCAN puts the filled 5f levels of plutonium too high and the empty ones too low, so the real gap may be much wider than r²SCAN's.", "Spin–orbit coupling changes the gap by at most a third, and on average narrows the direct gaps by under a third of the least one, so the bands are taken not to be inverted by it. Its band edges weren't searched for again with spin–orbit coupling, so its gap with that may be too wide."]}, "run_times": {"relaxation_and_ground_state": ["The learned potential PET-OMat, first guess at the structure, which DFT may not use (14 atoms): 11 s on 4 vCPUs (AMD EPYC).", "r²SCAN single point (14 atoms, 36 k-points, spin-polarised): 2.9 min on 4 vCPUs (Intel Xeon).", "r²SCAN single point, 43 runs (spin-polarised): from 44 s (14 atoms, 144 k-points, light settings) to 7.7 min (28 atoms, 144 k-points) on 16 vCPUs, summing to 1.7 h.", "r²SCAN single point (28 atoms, 80 k-points, spin-polarised, light settings): 12 min on 32 vCPUs (Intel Xeon).", "r²SCAN relaxation, 6 runs (spin-polarised): from 3.1 min (28 atoms, 32 k-points, 2 steps) to 26 min (28 atoms, 60 k-points, 14 steps) on 16 vCPUs (Intel Xeon), summing to 64 min.", "r²SCAN single point with band energies, 3 runs (28 atoms, spin-polarised): from 4.1 min (24 k-points, bands at 14 k-points) to 19 min (144 k-points, bands at 129 k-points) on 16 vCPUs (Intel Xeon), summing to 38 min.", "r²SCAN+SOC single point with band energies (28 atoms, 24 k-points, bands at 14 k-points): 24 min on 16 vCPUs (Intel Xeon).", "Together these used 67 vCPU-hours."]}}